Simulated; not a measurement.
{"formula": "Pd2PtSe4", "space_group": "Imma", "property": "optical response and colour of a metal", "method": {"name": "r²SCAN", "program": "dft", "known_error": "In our tests on 21 metals, its reflectance near 633 nm missed the measured one by 4 percentage points in the median, but by 19 to 28 in copper, TiN and AuAl₂, and in an earlier test by 38 in VN."}, "notes": ["The spectrum is that of independent particles, without local fields or spin–orbit coupling. The free electrons' damping isn't calculated, but taken as 0.1 eV. The transitions between bands are smeared by 0.1 eV, and their lifetimes, which would smooth peaks and dips, are left out.", "A reflectance is a flat surface's at normal incidence, and the colour is that of its mirror reflection in daylight. They and ε are means over polarisations. The film is free-standing and has that mean ε, and the sunlight is AM1.5G. The sphere is far smaller than the wavelength, and a value for a range is a mean over photon energy.", "The lowest plasmon is taken as the first energy at which ε₁ rises through zero with an ε₂ under 2, or under 5 if that zero is sharp. The strongest peak of energy loss can lie far higher. Over 8 eV ε₁ often grazes zero, so the plasmon can be many eV wide, and another zero could have counted. Its energy hasn't been tested against measurement."], "structure": {"cell": {"a": 7.456, "b": 7.47, "c": 10.551}, "sites": [["Pd", "4c", 0.25, 0.25, 0.25], ["Pd", "4e", 0, 0.25, 0.6265], ["Pt", "4a", 0, 0, 0], ["Se", "8h", 0, 0.0204, 0.2387], ["Se", "8i", 0.2276, 0.25, 0.0099]], "relaxed_in": "r²SCAN", "starting_structure": "a calculated one from the Alexandria database"}, "values": {"unscreened_plasma_energy_of_free_electrons_eV": 2.22, "least_unscreened_plasma_energy_over_polarisations_eV": 2.1, "polarisation_of_plasmon_and_onset": "none, as they are those of the mean ε", "lowest_plasmon_eV": 19.28, "interband_onset_eV": null, "reflectance_percent": {"450 nm": 44, "550 nm": 56, "633 nm": 56, "650 nm": 56}, "permittivity_at_633_nm": {"ε1": -1.5, "ε2": 21}, "interband_ε2": {"0.5 eV": 22, "0.75 eV": 32, "1 eV": 33, "1.25 eV": 28, "1.5 eV": 30, "2 eV": 21, "3 eV": 11, "5 eV": 4.7}, "plasmonic_quality_−ε1/ε2_at_633_nm": 0.07, "colour_CIELAB": {"L*": 79, "a*": -2, "b*": 10, "C*": 10}, "sunlight_absorbed_by_an_opaque_piece_percent": 46, "daylight_through_a_10_nm_film_percent": 26, "width_of_hyperbolic_range_eV": 0.0, "absorption_of_a_small_sphere_in_water_um2_per_um3": {"400 to 700 nm": 19, "700 to 1350 nm": 4.4}, "mean_interband_ε2_from_800_to_2500_nm": 29}, "ground_state": {"method": "r²SCAN", "program": "dft", "energy_above_hull_meV_per_atom": 56, "magnetic_order": "none"}, "notes_on_the_results": {"notes": ["The free electrons' plasma energy is 2.22 eV (2.2 along a, 2.3 along b and 2.1 along c). The mean ε₁ first rises through zero at 0.32 eV, but with an ε₂ of 35 that is too damped to count as a plasmon. The lowest zero that is sharp, or has little loss, is the plasmon at 19.28 eV.", "Up to 8 eV, the mean ε₂ of the transitions between bands has local peaks of 33 at 1.0 eV and 5.7 at 6.2 eV. It is already over 1 at 0.3 eV, the lowest energy that is looked at, so no onset is given. A clear window, in which it stays under 1 just above the plasmon, is looked for only where the plasmon lies under 5 eV.", "Between 0.5 and 5 eV, a small sphere of it in water absorbs with its most prominent peak at 4.04 eV, where its cross-section for each volume is 69 μm² per μm³ and ε is −1.8 + 5.3i for the polarisation that absorbs most. The sphere's plasmon needs ε₁ near −3.5 and a small ε₂.", "From 2.63 eV to 3.15 eV, ε₁ is negative for one polarisation and positive for another, and that is the widest of several such stretches. But to count as hyperbolic it has to be larger in size than ε₂ in both, and no such range is 0.05 eV wide. Within that stretch it comes nearest at 3.04 eV, where ε is −0.80 + 13i along a, 0.71 + 9.9i along b and −1.4 + 11i along c."]}, "run_times": {"this_property": ["r²SCAN single point with independent-particle optics (14 atoms, 192 k-points, 96-point k-mesh for the optics, 234 bands, k·p interpolation between the k-points): 5.0 min on 4 vCPUs (Intel Xeon)."]}}